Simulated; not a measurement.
{"formula": "PdTe2", "space_group": "P-3m1", "property": "electron–phonon coupling and superconductivity", "method": {"name": "Harmonic phonons and their coupling to the electrons by linear response in r²SCAN, without spin–orbit coupling, and then the isotropic Eliashberg equations, with an assumed μ* of 0.13, the conventional value (arXiv:cond-mat/9604124), which we take at the phonons' root mean square energy", "program": "dft", "known_error": "In our tests on 39 superconductors it gave 0.3 to 5.5 times the measured transition temperature, and typically 1.3 times, on 20 its λ was typically 1.5 times the value inferred from experiment, and a few metals that hardly superconduct, or don't, got transitions of up to 12 K."}, "notes": ["The mesh of phonons stands for a supercell 12 Å wide. The electrons' smearing of 0.4 eV, with which the phonons were calculated, can hide a weak charge-density wave. For the sums over the Fermi surface, the phonons and their coupling were interpolated onto a much denser mesh.", "Our own script gets the gap at 0 K, which is Δ and not 2Δ, from the isotropic transition by Mitrović's fit, the coherence length from that gap, and the penetration depth from λ and the plasma energy, as means over directions for a crystal without defects."], "values": {"electron_phonon_coupling_lambda": 0.56, "lambda_by_the_element_that_moves": {"Pd": 0.11, "Te": 0.45}, "three_lowest_branches_share_of_lambda_percent": 55, "most_strongly_coupled_share_of_the_zone_that_gives_half_of_lambda_percent": 37, "superconducting_temperature_K": 1.2, "superconducting_temperature_at_other_mu_star_K": {"0.10": 1.9, "0.16": 0.71}, "superconducting_temperature_anisotropic_K": 1.5, "superconducting_temperature_by_mcmillans_formula_K": 1.4, "superconducting_temperature_by_allen_and_dynes_formula_K": 1.4, "superconducting_gap_meV": 0.19, "gap_spread_percent": 68, "london_penetration_depth_nm": 46, "coherence_length_nm": 540, "sommerfeld_coefficient_with_phonon_enhancement_mJ_per_K2_per_mol_of_formula_units": 5.4, "states_of_both_spins_at_fermi_level_per_eV_per_atom": 0.49, "plasma_energy_eV": 5.3, "root_mean_square_fermi_speed_1e6_m_per_s": 0.75, "coupling_weighted_logarithmic_mean_phonon_energy_meV": 9.7, "coupling_weighted_root_mean_square_phonon_energy_meV": 12, "lambda_times_mean_square_phonon_energy_meV2": 77, "phonon_energy_below_which_half_of_lambda_lies_meV": 10, "highest_phonon_energy_meV": 22}, "measured": ["The measured resistivity is 24 ± 5 μΩ cm, in the basal plane, at 300 K, by four-probe measurement, on single crystals (Teknowijoyo et al., arXiv:1804.00723, 2018).", "The measured electron–phonon coupling is 0.59, by McMillan's formula from the critical temperature, on a polycrystal (Hooda and Yadav, arXiv:1704.07194, 2017).", "The measured superconducting critical temperature is 1.72 K, by heat capacity, on a single crystal (Amit and Singh, arXiv:1801.03288, 2018).", "The measured Sommerfeld coefficient is 6.01 mJ/K² per mole of formula units, from 0.4 to 3 K, from the normal state's heat capacity, on a single crystal (Amit and Singh, arXiv:1801.03288, 2018).", "A measured resistivity includes scattering by defects, and in a magnet by spins.", "The coupling isn't measured directly. It is fitted to a tunnelling spectrum, or worked out from the critical temperature with an assumed Coulomb repulsion.", "A measured coefficient includes the enhancement of the electrons' mass by phonons and by spin fluctuations.", "Measured: electron–phonon coupling constant 0.572 (by McMillan's formula, McMillan equation).", "Measured: electron–phonon coupling constant 0.59 (polycrystal, by McMillan's formula, McMillan formula with mu* = 0.13).", "Measured: plasma energy 4.5 eV (in the basal plane, 10 K, infrared reflectivity).", "Measured: plasma energy 4.5 eV (roughly, in the basal plane, at a low temperature, from the optical conductivity's spectral weight, on a single crystal).", "Measured: superconducting temperature 1.69 K (C6)."], "structure": {"cell": {"a": 4.052, "c": 5.161}, "sites": [["Pd", "1a", 0, 0, 0], ["Te", "2d", "1/3", "2/3", 0.2658]], "relaxed_in": "r²SCAN+rVV10", "starting_structure": "a measured one from the Crystallography Open Database"}, "ground_state": {"method": "r²SCAN+rVV10", "program": "dft", "energy_above_hull_meV_per_atom": 0, "magnetic_order": "none"}, "notes_on_the_results": {"notes": ["The values aren't for the structure given, but for the one to which it relaxes again in r²SCAN without dispersion forces, where its volume is 2.4% larger.", "The anisotropic transition temperature is from equations that let the gap vary over the Fermi surface, and follow the density of states away from the Fermi level. At a quarter of that temperature, the middle 90% of the states at the Fermi level have gaps of 0.14 to 0.28 meV, a spread of 68% of their mean.", "With an eighth of the points on the mesh for the Fermi surface, λ comes out 5% lower, and the transition 0.2 K lower. That is usually mostly the coarser mesh's own error, and no error bar. The full mesh's density of states is within 3% of the converged one. The phonons' own mesh wasn't refined. At q = (0.5, 0, 0) and q = (0.5, 0, 0.5) in the reciprocal axes of the cell that is given, where a distortion would double the primitive cell, the phonons are merely interpolated, so an instability there could be missed."]}, "run_times": {"this_property": ["r²SCAN single point (3 atoms, 144 k-points): 4 s on 4 vCPUs (Intel Xeon 6975P-C).", "r²SCAN relaxation, 2 runs (3 atoms): 11 s (3,328 k-points, 3 steps) and 28 s (486 k-points, 6 steps) on 4 vCPUs (AMD EPYC).", "r²SCAN DFPT electron–phonon coupling with its ground state, Boltzmann resistivity and Eliashberg equations (3 atoms, 486 k-points, 18-point q-mesh, 9,216-point fine k- and q-mesh): 24 min on 16 vCPUs (Intel Xeon).", "Together these used 6.5 vCPU-hours."]}}